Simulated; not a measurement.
{"fragment": "SiH2I2", "formula": "SiH2I2", "covered_by": "I*, 7 in the cell, or 6.1 a nm²", "face": "NiSi₂(111)", "about": "Part of a network of reactions for the thermal atomic layer deposition of NiSi2 on itself. The slab was cut from the crystal at rev-vdW-DF2's lattice (a = 5.437 Å), and is 10.9 Å thick, with its lowest 50% of atoms held and Si outermost. In rev-vdW-DF2 it had the lowest surface energy of 18 endings of 9 low-index faces that aren't polar, each in its smallest cell, at chemical potentials midway between those of the film's equilibria with its two neighbouring solids. In rev-vdW-DF2's tests of this slab with Cl, CO and an adatom, a finer k-mesh than the energies' moved an energy of adsorption by up to 0.02 eV (2.5%), a wider cell (where the site was the same) by 0.009 eV (1.1%), and more held layers by 0.01 eV (1.2%), where the percentages are of those energies' mean size.", "method": "Plane-wave PAW DFT in our DFT code. rev-vdW-DF2 made the structures and vibrations, from starts that learned potentials proposed, and r²SCAN+rVV10, optB88-vdW and RPBE are single points on those structures. optB88-vdW is close kin to rev-vdW-DF2, so their agreement shows little. RPBE has no dispersion, so it binds large fragments too weakly, to the slab and to each other. A star marks what is adsorbed. Energies are electronic, with no zero-point energy unless they say so. PET-MAD ran with D3 dispersion. The slab is Ni36Si72, with its lowest 54 atoms held, in a cell of 1.15 nm² by 30 Å, with a dipole correction. Its k-mesh is 2×2 shifted for structures and 3×3 shifted for energies, which are extrapolated from a Gaussian smearing of 0.2 eV. Each energy had a search for lower electronic states. rev-vdW-DF2's also tested for a magnet, and the other methods have spin only where it found one. In a bond or a structure the slab's atoms are marked (s) and the layer's (l), and z is from the slab's highest atom under the layer alone. Atoms count as bonded within 1.22 times the sum of their covalent radii plus 0.1 Å, and hollows of different stacking aren't told apart. Wavenumbers are with the slab held still, so by the reduced mass the stretch of a bond to one of its atoms is too low, by up to about half where that atom is much the lighter. The layer is held still too, so the stretch of a heavy atom's bond to one of its light atoms can be several times too low. The layer's copies are spectators, and whatever the equation names is added to them. Every structure has that same count, which stay whole on the slab but are arranged anew, and its energy is taken against the layer alone, as its own search arranged it, which needn't be the lowest way. What is added can squeeze the spectators into the rest of a small cell, which can cost more than on a wide face at this coverage. Only a metal atom that is added, bare or in a complex, may bond to spectators, and not if one of its ligands is their like. Any other bond to one counts as another species, and so as another step. Whether such a layer would form, or last at a process's temperature, isn't tested here.", "the_layer_alone_in_rev-vdW-DF2": {"copies_by_their_bonds": {"I to 1 Si": 7}}, "known_errors": ["Against 9 binding energies of H, O and small molecules on Ru, Rh and Ir, derived from measurements, the mean absolute error was 0.33 eV (29% of the mean size) in rev-vdW-DF2, 0.49 (43%) in r²SCAN+rVV10, 0.33 (29%) in optB88-vdW and 0.29 (25%) in RPBE. In rev-vdW-DF2, all of them were too strong. RPBE's error is mostly that of NH₃ and two alkanes, which it binds too weakly or not at all. In rev-vdW-DF2, 7 differences between them of over 0.2 eV (0.61 on average) were 25% off, and 100% had the right sign. So rev-vdW-DF2 missed our pass mark (0.2 eV and 25%, with differences under 50% off and 85% right in sign). Trends between faces are barely tested. No measured case had a halogen, a precursor or a large ligand, or was on Mo or a compound.", "That check is of clean faces. Among spectators only two values were checked, water's binding among O on Ru and CO's barrier to burning among O on Rh (with 0.44 of a layer, against the measured 0.5), and the mean absolute error was 0.18 eV (20% of the mean size) in rev-vdW-DF2, 0.33 (37%) in r²SCAN+rVV10, 0.18 (21%) in optB88-vdW and 0.27 (30%) in RPBE. These are too few for a pass.", "A lower arrangement may exist. A fragment that is no step's reactant has seldom had such a start.", "Of 161 random states and tops on covered faces, a search twice as long from another seed found one lower by over 0.1 eV for 29 (18%), by 1.12 eV at most, and only a higher one for 25. It found one for 1 of the 2 that had none.", "In 14 random cases with no spin in the narrower cells, VASP's r²SCAN+rVV10 gave the saddles' heights over their two ends within 0.008 eV of this program's on average (1.0% of their mean size), and 0.04 eV at worst."], "search": "The learned potential PET-MAD relaxed 56 starts, and then 32 changes to the lowest. The starts brought the free molecule down onto the layer or into a hole in it, or took its poses from the clean face, so a lower form may lie behind a barrier. Another learned potential relaxed the lowest again. DFT relaxed 5 of the proposed structures.", "reaction": "SiH2I2(g) → SiH2I2*", "its_energy_eV": {"covered": {"rev-vdW-DF2": -0.51, "r²SCAN+rVV10": -0.64, "optB88-vdW": -0.67, "RPBE": 0.4, "range": "1.07 eV, 193% of their mean size (0.16 eV without RPBE)", "signs": "differ, but only by RPBE's"}, "clean": {"rev-vdW-DF2": -0.54, "r²SCAN+rVV10": -0.54, "optB88-vdW": -0.65, "RPBE": 0.25}}, "rise_from_the_clean_face_eV": {"rev-vdW-DF2": 0.03, "r²SCAN+rVV10": -0.09, "optB88-vdW": -0.02, "RPBE": 0.15, "range": "0.24 eV, of values near zero (0.12 eV without RPBE)", "signs": "differ, but only by RPBE's"}, "in_rev-vdW-DF2": {"bonded": "it lies clear of the slab", "bonded_on_the_clean_face": "no bond to the slab", "bonds_to_the_slab_Å": "none, and the nearest contact is 4.47 Å", "own_bonds_Å": {"I1–Si2": 2.46, "Si2–H3": 1.49, "Si2–H4": 1.49, "Si2–I5": 2.46}, "bader_charge_e": 0.0, "bader_charges_e": {"I1": -0.5, "Si2": 2.25, "H3": -0.63, "H4": -0.62, "I5": -0.5}, "work_function_eV": {"the_layer_alone": 5.1, "with_it": 4.95}, "wavenumbers_cm-1": "19 20 27 30 30 62 84 307 370 471 636 747 896 2161 2186", "to_the_nearest_spectators_Å": ["Si2–I(l) 3.95", "I5–I(l) 4.07", "I1–I(l) 4.16"], "structure_Å": "I1 0.00 0.00 4.42; Si2 1.66 1.41 5.56; H3 2.95 0.66 5.59; H4 1.16 1.70 6.93; I5 2.05 3.55 4.41; I(l) 3.75 0.21 2.42; I(l) -1.47 3.21 2.39; I(l) -3.66 0.07 2.44"}, "run_times": ["a search for a fragment's layers with the learned potential PET-MAD (119 atoms): 1,634 s on 16 vCPUs (AMD EPYC).", "anneals by molecular dynamics, and relaxations with a learned potential, and not DFT (115 atoms): 102 s on one shared H100.", "relaxations with a learned potential, and not DFT, 2 runs (115 to 120 atoms): 1 to 2 s each on one shared H100.", "rev-vdW-DF2 relaxation of a slab in our DFT code, 9 runs (115 to 120 atoms): 81 to 157 s each on 16 vCPUs (AMD EPYC).", "rev-vdW-DF2 single point on a slab in our DFT code, with a search for lower electronic states, 4 runs (115 to 120 atoms): 59 to 807 s each on 16 vCPUs (AMD EPYC, Intel Xeon).", "a search for a fragment's poses with the learned potential PET-MAD (113 atoms): 579 s on 16 vCPUs (AMD EPYC).", "a search for a fragment's poses among spectators with the learned potential PET-MAD (120 atoms): 482 s on 16 vCPUs (Intel Xeon).", "r²SCAN+rVV10 single point on a slab in our DFT code, with a search for lower electronic states, 2 runs (115 to 120 atoms): 188 to 487 s each on 16 vCPUs (AMD EPYC, Intel Xeon).", "optB88-vdW single point on a slab in our DFT code, with a search for lower electronic states, 2 runs (115 to 120 atoms): 103 to 265 s each on 16 vCPUs (Intel Xeon).", "RPBE single point on a slab in our DFT code, with a search for lower electronic states, 2 runs (115 to 120 atoms): 61 to 95 s each on 16 vCPUs (Intel Xeon).", "rev-vdW-DF2 force constants of an adsorbate by finite differences in our DFT code (120 atoms): 877 s on 16 vCPUs (Intel Xeon)."]}